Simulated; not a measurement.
{"material": "amorphous Ta₆₄Nb₂₇Si₉ oxide", "nominal_atomic_percent": {"Nb": 7.81, "O": 71.06, "Si": 2.6, "Ta": 18.52}, "how_its_cells_were_made": "The learned potential PET-MAD-S 1.6 cooled 6 melts of about 99 atoms (starting temperature 4200 to 4400 K) at 93 to 97 K/ps, with its pressure corrected to DFT's, to 45% of their starting temperature, and then to 300 K in a few ps. VASP, in r²SCAN+rVV10 without spin, then relaxed each glass's atoms and volume at 0 K. Springs kept the hot anions from pairing. So fast a quench leaves more disorder than a real glass has, and the composition may really crystallise or unmix.", "cell": "Number 6 of 6. One cell's values scatter about the glass's.", "atoms_in_the_cell": {"Nb": 7, "O": 71, "Si": 3, "Ta": 19}, "structure": {"method": "A learned potential's quench, last relaxed in r²SCAN+rVV10 by our DFT code.", "cubic_cell_side_angstrom": 11.201, "positions_angstrom": {"Nb": [[1.54, 10.57, 1.75], [2.37, 4.87, 4.88], [3.58, 7.93, 9.1], [8.03, 1.47, 8.73], [4.9, 9.85, 0.86], [3.29, 2.86, 7.91], [1.22, 5.32, 9.01]], "O": [[6.04, 10.24, 2.48], [7.24, 3.75, 4.12], [4.53, 2.26, 9.29], [2.18, 1.51, 7.39], [0.04, 2.01, 6.0], [5.7, 1.47, 4.01], [8.75, 3.82, 1.77], [2.57, 4.09, 6.49], [8.37, 1.22, 4.83], [6.39, 2.71, 1.44], [2.99, 4.78, 1.23], [10.46, 10.92, 9.41], [0.9, 6.25, 2.33], [4.68, 4.48, 7.89], [7.53, 0.03, 7.72], [9.35, 3.68, 6.22], [6.73, 9.42, 9.22], [1.93, 8.95, 9.05], [8.59, 9.84, 3.76], [6.75, 2.33, 10.28], [7.28, 5.22, 9.03], [4.82, 8.37, 7.79], [4.3, 4.26, 4.37], [2.91, 2.19, 0.11], [3.87, 7.37, 1.74], [0.58, 5.57, 5.38], [8.88, 3.63, 10.44], [10.21, 8.6, 7.52], [0.53, 3.68, 1.26], [0.02, 10.78, 4.63], [9.71, 5.53, 3.86], [1.91, 3.64, 3.58], [2.9, 0.33, 5.02], [3.39, 10.12, 1.95], [2.85, 6.68, 4.3], [4.35, 6.64, 10.24], [8.42, 0.76, 10.52], [8.77, 9.67, 0.23], [1.3, 6.15, 10.7], [5.24, 0.38, 0.21], [10.75, 8.4, 10.28], [1.56, 8.44, 0.97], [10.4, 3.02, 3.48], [7.02, 2.75, 7.83], [6.26, 10.55, 5.35], [2.37, 3.88, 9.3], [10.74, 10.55, 1.99], [10.58, 7.86, 4.76], [9.33, 6.42, 6.44], [5.63, 5.13, 2.14], [9.73, 1.99, 8.15], [7.94, 6.69, 0.05], [1.69, 1.13, 2.37], [7.61, 8.48, 6.71], [4.15, 2.62, 2.11], [4.76, 10.91, 7.24], [6.2, 8.46, 0.53], [10.08, 1.64, 0.76], [10.27, 8.09, 2.03], [4.61, 2.26, 6.44], [0.89, 10.45, 7.17], [7.99, 0.98, 2.15], [5.14, 4.22, 10.83], [0.97, 10.94, 0.04], [0.27, 4.01, 7.83], [8.46, 7.41, 8.94], [1.37, 9.12, 3.31], [10.11, 5.7, 0.64], [2.35, 6.55, 8.2], [4.02, 9.24, 10.49], [10.46, 5.81, 9.17]], "Si": [[10.53, 2.97, 7.12], [10.35, 6.3, 5.16], [8.86, 7.68, 7.37]], "Ta": [[8.16, 2.34, 0.64], [5.98, 3.91, 8.99], [5.55, 3.53, 3.25], [2.23, 7.5, 2.73], [4.44, 5.74, 0.8], [4.7, 0.68, 5.57], [1.15, 0.48, 5.84], [0.07, 7.34, 0.53], [6.27, 9.73, 7.36], [10.13, 11.12, 0.14], [7.21, 11.19, 3.57], [4.85, 2.24, 0.15], [0.18, 9.47, 8.68], [8.89, 5.49, 10.09], [10.39, 4.6, 2.27], [8.88, 2.94, 4.56], [10.37, 9.3, 3.56], [7.67, 8.46, 10.57], [2.16, 2.89, 1.73]]}}, "density": {"method": "The volume that VASP's r²SCAN+rVV10 gave after the learned potential's quench.", "known_error": "It was 4% from the measured density (root mean square) in 45 oxide glasses and dense films.", "g_per_cm3": 6.27}, "thermal_conductivity": {"method": "Calculated by the harmonic theory of Allen and Feldman, in r²SCAN+rVV10 without spin, by our plane-wave PAW DFT code. That relaxed the cell's atoms again at its volume, to 0.003 eV/Å, and found its force constants by perturbation theory, at 500 eV and Γ. They were interpolated to 4×4×4 wavevectors, with the long-ranged forces of the Born charges. A mode's diffusivity sums its couplings to the others by the heat flux, and we gave that sum's delta function a Gaussian's standard deviation of 1.2 meV, which is four spacings of the lower half of the modes. The modes have Bose–Einstein statistics, and the structure is frozen at every temperature. Anharmonicity, the long free paths of sound waves, any electrons' heat and a film's interfaces are left out.", "known_error": "It usually reads low, and it failed its check on films. For about 55 bulk oxide glasses at room temperature, it gave a median 0.8 of the measured value, and 0.65 to 1.1 for eight in ten. About a quarter of those were measured as diffusivities, which we multiplied by our own heat capacities. For 19 oxide and nitride films the median was 0.8 too, but that range was 0.5 to 1.6, and it predicted the changes between one laboratory's films no better than assuming none. In–Zn and In–Ga–Zn oxides read 0.45 to 0.75, and no oxide of Hf or Zr could be checked. Other temperatures are nearly unchecked, and the cold values can be much lower still, as Si₃N₄'s was at 100 K.", "cautions": ["Some of these results are doubtful; see the notes after them."], "at_300_k_w_per_m_k": 0.655, "along_x_y_and_z_at_300_k_w_per_m_k": [0.672, 0.704, 0.59], "by_temperature_w_per_m_k": {"100 K": 0.339, "150 K": 0.459, "200 K": 0.545, "250 K": 0.608, "300 K": 0.655, "400 K": 0.718, "500 K": 0.756, "600 K": 0.78}, "notes_on_the_results": {"cautions": ["In this cell, some interpolated modes away from Γ are imaginary, and are left out."]}}, "dielectric_response": {"method": "Perturbation theory in r²SCAN+rVV10 by our DFT code, on a shifted 2×2×2 mesh, with the ions' part from the harmonic modes at Γ. One soft mode can dominate that part in a cell.", "known_error": "These weren't themselves checked against measurements. In 356 oxide cells both constants were a median 2% above those of a method in VASP, whose static constant erred by about 25% against measured oxides. That one was 1.6 to 1.8 times too high for five of nine films with much La or Zr, and only 0.4 to 0.6 of the four highest measured constants, those of Nb₂O₅, SrTa₂O₆, LaLuO₃ and a bismuth borate.", "electronic_dielectric_constant": 4.17, "static_dielectric_constant": 23.7, "mean_born_charges_e": {"Nb": 6.3, "O": -2.44, "Si": 4.27, "Ta": 6.12}}, "run_times": ["r²SCAN+rVV10 relaxation, perturbation theory with a field and Allen–Feldman sums in our DFT code (100 atoms): 539 s on 16 vCPUs (AMD EPYC)."]}